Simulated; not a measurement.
{"formula": "ScAg2Sb", "space_group": "P4/mmm", "property": "Bader charges", "method": {"name": "r²SCAN, with Bader's analysis of the density", "program": "our DFT code", "known_error": "In our tests on over 100 crystals, our DFT code's and VASP's mean charges of an element differed by 0.01 e in the median, and by about 0.3 e at most, in perchlorates, where our DFT code's match a calculation with all the electrons."}, "notes": ["A Bader charge is not an oxidation state: in a salt it's usually smaller, and in an alloy it also counts how the atoms share the space.", "Our own script averages the atoms' charges, and gives any maximum of the density on a bond between two like atoms of a non-metal or metalloid to those atoms.", "Electrons between the atoms, as in an electride, count as an atom's unless the density has a maximum there.", "The values leave out spin–orbit coupling."], "structure": {"cell": {"a": 4.108, "c": 4.803}, "sites": [["Sc", "1a", 0, 0, 0], ["Ag", "2e", 0, 0.5, 0.5], ["Sb", "1c", 0.5, 0.5, 0]], "relaxed_in": "r²SCAN", "starting_structure": "a calculated one from the Alexandria database"}, "values": {"mean_charges_e": {"Sc": 1.52, "Ag": -0.32, "Sb": -0.88}, "mean_basin_volumes_Å3": {"Sc": 11.8, "Ag": 20.6, "Sb": 27.9}}, "ground_state": {"method": "r²SCAN", "program": "our DFT code", "energy_above_hull_meV_per_atom": 165, "magnetic_order": "none"}, "run_times": {"this_property": ["Our DFT code, r²SCAN single point with Bader charges (4 atoms, 2,592 k-points): 28 s on 4 vCPUs (Intel Xeon)."]}}